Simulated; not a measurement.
{"formula": "Ag2SnGeS4", "space_group": "Pmn2_1", "property": "orbital make-up of the electronic states", "method": {"name": "r²SCAN, with Löwdin's projections of the states", "program": "our DFT code", "known_error": "In our tests on 61 crystals, our DFT code and VASP agreed within 0.05 eV on a centre and 1 point on a share nine times in ten, but another choice of orbitals often changes a share by 10 to 60% of itself, and typically moves a centre by 0.1 eV, or by 0.3 for an early metal's d and 0.7 for a metal's p."}, "notes": ["Our DFT code projects the states on free atoms' orbitals, made orthogonal by Löwdin's method, and our own script averages over energy, so counts and shares are approximate.", "A shell's centre is the mean energy of the middle 80% of its filled states, over all its element's atoms, and its marks are the means around their 10% and 90% points. Its count includes its share of the bonds, so a formally empty shell has one too.", "Energies are from the valence-band top, and states are counted down to −12 eV, or −17 for Sn 5s, Sn 5p, Ge 4s, Ge 4p and S 3p. A shell may have gaps between its marks, so its centre is a mean and needn't be a level. Weight in a distant band can pull a mark far out, and the centre too.", "The shares of the highest filled and the lowest empty state are means over any states that are degenerate with them. Those within 0.3 eV can differ, since a flatter band nearby can outweigh that state.", "The rest of the states lies in shells that aren't named, such as most elements' outer s, or in no orbital, as between the atoms. Most metals' empty p shells aren't projected on, so their neighbours' counts and shares take in part of that weight.", "These states are calculated without spin–orbit coupling, which would split Sn 5p.", "The remaining notes are on the crystal's structure and ground state.", "r²SCAN puts Cu's and Ag's filled d levels too high, so such a compound's gap is typically 0.6 to 1.1 eV too narrow, and can close."], "structure": {"cell": {"a": 9.177, "b": 6.549, "c": 6.229}, "sites": [["Ag", "4b", 0.2464, 0.2007, 0], ["Sn", "2a", 0, 0.7357, 0.0324], ["Ge", "2a", 0, 0.3385, 0.4964], ["S", "2a", 0, 0.347, 0.1324], ["S", "2a", 0, 0.663, 0.6123], ["S", "4b", 0.2037, 0.1863, 0.5945]], "relaxed_in": "r²SCAN", "starting_structure": "a calculated one from the Alexandria database"}, "values": {"filled_shells": {"Ag 4d": {"electrons_per_atom": 9.8, "centre_eV": -3.06, "lower_mark_eV": -4.3, "upper_mark_eV": -1.3}, "Sn 5s": {"electrons_per_atom": 1.8, "centre_eV": -5.44, "lower_mark_eV": -9.6, "upper_mark_eV": -0.6}, "Sn 5p": {"electrons_per_atom": 1.7, "centre_eV": null, "lower_mark_eV": null, "upper_mark_eV": -0.7}, "Ge 4s": {"electrons_per_atom": 1.2, "centre_eV": -10.51, "lower_mark_eV": -14.6, "upper_mark_eV": -5.7}, "Ge 4p": {"electrons_per_atom": 2.2, "centre_eV": null, "lower_mark_eV": null, "upper_mark_eV": -2.0}, "S 3p": {"electrons_per_atom": 4.7, "centre_eV": -3.07, "lower_mark_eV": -6.0, "upper_mark_eV": -0.7}}, "shares_within_0.3_eV_of_the_valence_band_top_percent": {"S 3p": 60, "Sn 5s": 12, "Ag 4d": 12, "Sn 5p": 10, "Ge 4p": 2, "the rest": 4}, "shares_within_0.3_eV_of_the_conduction_band_bottom_percent": {"Sn 5p": 31, "S 3p": 28, "Ge 4s": 17, "Ge 4p": 4, "Ag 4d": 2, "Sn 5s": 2, "the rest": 17}, "shares_of_the_highest_filled_state_percent": {"S 3p": 59, "Sn 5s": 18, "Sn 5p": 12, "Ag 4d": 5, "Ge 4p": 2, "the rest": 3}, "shares_of_the_lowest_empty_state_percent": {"Sn 5p": 47, "S 3p": 18, "Ge 4s": 9, "Ge 4p": 5, "Ag 4d": 3, "Sn 5s": 2, "the rest": 16}}, "ground_state": {"method": "r²SCAN", "program": "our DFT code", "energy_above_hull_meV_per_atom": 11, "magnetic_order": "none"}, "notes_on_the_results": {"notes": ["Part of Sn 5p lies far down, among the s bands, which pull its lower mark down to −12.4 eV, and can pull its centre too, which comes out at −4.15 eV, so neither is given as a value.", "Part of Ge 4p lies far down, among the s bands, which pull its lower mark down to −13.2 eV, and can pull its centre too, which comes out at −6.73 eV, so neither is given as a value."]}, "run_times": {"this_property": ["Our DFT code, r²SCAN single point with density of states (16 atoms, 48 k-points, 486-point k-mesh for the density of states): 51 s on 16 vCPUs (AMD EPYC)."]}}